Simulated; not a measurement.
{"formula": "HIO3", "space_group": "P2_12_12_1", "property": "band gap under pressure", "method": {"name": "r²SCAN+rVV10, from cells of slightly less and more volume with the shape and atoms relaxed, at 0 K", "program": "dft", "known_error": "In our tests of r²SCAN on nine mostly stiff crystals without moments, the gap's dE/d ln V was on average 1.0 eV from the measured one and its dE/dP 7 meV per GPa, though a soft crystal's error per GPa can be many times that."}, "notes": ["Its molecules, chains or layers are only weakly bound to one another, so the modulus, and any slope per GPa, is rough.", "The slopes leave out spin–orbit coupling, which can change them.", "The remaining notes are on the crystal's structure and ground state.", "The gap in r²SCAN+rVV10 is typically 20 to 30% too narrow, by our tests.", "With spin–orbit coupling a gap in r²SCAN+rVV10 is usually too narrow, so it needn't be nearer the real one than the gap without."], "structure": {"cell": {"a": 5.449, "b": 5.782, "c": 7.587}, "sites": [["H", "4a", 0.2411, 0.1755, 0.3678], ["I", "4a", 0.2102, 0.5916, 0.338], ["O", "4a", 0.0724, 0.9748, 0.2566], ["O", "4a", 0.1, 0.6657, 0.5538], ["O", "4a", 0.16, 0.6968, 0.9203]], "relaxed_in": "r²SCAN+rVV10", "starting_structure": "a measured one, of the deuterated compound, from the Crystallography Open Database"}, "values": {"gap_slope_with_pressure_meV_per_GPa": -66.2, "gap_slope_with_log_volume_eV": 1.88, "least_direct_gap_slope_with_log_volume_eV": 1.53, "hydrostatic_bulk_modulus_GPa": 28.4}, "ground_state": {"method": "r²SCAN+rVV10", "program": "dft", "energy_above_hull_meV_per_atom": 0, "band_gap_eV": 3.59, "band_gap_with_spin_orbit_eV": 3.4, "magnetic_order": "none"}, "notes_on_the_results": {"notes": ["With 2% less and more volume (steps of 0.02 in ln V), and the shape and atoms relaxed, the pressure changes by +0.61 and −0.53 GPa, which is a bulk modulus of 28.4 GPa. Each 1% of volume changes a by 0.46%, b by 0.18% and c by 0.35%.", "The r²SCAN+rVV10 gap changes by −38 meV when squeezed and by +37 meV when stretched, so dE/d ln V is 1.88 eV and dE/dP is −66.2 meV per GPa.", "The least direct gap changes by −31 meV when squeezed and by +30 meV when stretched, so its dE/d ln V is 1.53 eV and its dE/dP is −53.7 meV per GPa.", "The remaining notes are on the crystal's structure and ground state.", "Its volume ends 5% smaller than in the measured structure from which it began. The calculation leaves out thermal and zero-point expansion."]}, "run_times": {"this_property": ["r²SCAN+rVV10 relaxation in a fixed cell, 6 runs (20 atoms, 160 k-points): from 9 s (1 step) to 40 s (7 steps) on 16 vCPUs (AMD EPYC), summing to 2.8 min.", "r²SCAN+rVV10 single point with band energies, 3 runs (20 atoms, 36 k-points): from 11 s (bands at 43 k-points) to 15 s (bands at 49 k-points) on 16 vCPUs (AMD EPYC), summing to 39 s.", "Together these used 54 vCPU-minutes."]}}